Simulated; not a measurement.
{"property": "core-level binding energies and their shifts (XPS)", "surface": "Ru(0001), with a quarter layer of O in hcp hollows (2×2)", "species": "CO (carbon monoxide), adsorbed whole. Its C is bonded to 1 Ru of the surface.", "structure_from": "r²SCAN+rVV10 in our DFT code relaxed it, after a search with a learned potential. It's the lowest structure found in which the adsorbate stays whole, and its reactions, which may lead lower, weren't searched for. In that functional it lies at -2.19 eV from the clean slab and the free adsorbate.", "series": ["Core levels after adsorption of light diatomic gases on Ru(0001), with a quarter layer of O in hcp hollows (2×2), changing the molecule", "Core levels after adsorption of CO on metals with adsorbed O, changing the metal, with its usual cover of O", "Core levels after adsorption of CO on the metals, nitrides and oxides that meet in selective deposition, changing the surface", "Core levels after adsorption of CO on Ru(0001), changing how the surface is ended"], "slab": "The slab was cut from the bulk crystal, with 4 atomic layers. The lowest 2 are held at the bulk's places. Here its cell has 64 Ru, 5 O and C in all, on 1.01 nm², which makes 0.99 of the added species per nm².", "definition": "A binding energy is the energy that takes one electron out of that atom's core shell, with the other electrons relaxed and the nuclei held, as in the main line of an X-ray photoelectron spectrum (XPS). It counts from the Fermi level. For a shift from a gas, the clean face's work function is added. A shift is this line less the other, so that a positive one is a higher binding energy. Its initial-state part is the change in the depth of the shell's Kohn–Sham level without a hole, and its final-state part is the rest, which is negative where the hole is better screened. Satellites, multiplets and vibrations are left out.", "method": "Plane-wave PAW DFT in VASP 6.6.1, in r²SCAN, RPBE and PBEsol, all on that one structure, with a cutoff of 450 eV, real-space projectors, Gaussian smearing of 0.15 eV, a shifted 3×3 mesh, and the Coulomb kernel cut off across the vacuum. The PAW files are Ru, O and C. Each energy is the difference of two self-consistent total energies, with and without the hole (ΔSCF). The hole is spherical and has no spin, and the rest of the core is frozen. The runs have no spin. The electron goes to the Fermi level. Our own classical correction, for a charge and its mirror image with the calculated dipole, takes out the repulsion of the hole's periodic images. Charges are Bader's, from critic2, and count the hole's own. They're only a rough guide to a shift, since a hole makes its atom's basin swell, and the border between two atoms of one element moves easily. So a species' gain of Bader electrons overstates what the hole draws from the slab, most of all where its atom is bonded to the surface. A bond here is a distance within about 0.4 Å of the sum of two covalent radii.", "scale": "The calculation gives only differences, so each functional is made to match one measured line of each element, which no shift depends on: C 1s at 290.84 eV in CH4 gas (as given by Wang and Chong, 2025); O 1s at 539.9 eV in H2O gas (as given by Ozaki et al., 2016); Ru 3d5/2 at 280 eV from the Fermi level in ruthenium (as given by the X-Ray Data Booklet).", "known_errors": "Our lab check was on faces of metals, clean and with atoms or small molecules. r²SCAN missed 19 measured shifts of the substrate's own top atoms by 0.07 eV on average, or 20% of their mean size (RPBE by 0.06 eV and PBEsol by 0.06 eV), and by 0.1 at most, and had the right sign in 15 of the 15 of 0.2 eV or more. It missed 34 binding energies by 0.20 eV on average, or 0.05% (RPBE by 0.26 eV and PBEsol by 0.27 eV), and by 0.7 at most. In a change of those from one species or surface to another it missed by 0.29 eV, or 23% of the changes' mean size. That met our own marks. On the molecules by which we chose the PAW files, r²SCAN's shifts differed on average from those of all-electron PySCF, whose whole core relaxes, by 0.05 eV for C (1%; 10 molecules; 0.03 eV in the final-state part alone), 0.03 eV for O (2%; 8 molecules; 0.05 eV in the final-state part alone) and 0.34 eV for Ru (5%; 3 molecules; 0.07 eV in the final-state part alone). In tests on Al, Cu or Ru, a line moved by 0.02 eV on average and 0.07 at most with the holes twice as far apart, at the same coverage (6 holes, in PBEsol); by 0.01 eV on average and 0.02 at most with a finer k-mesh (6 holes, in PBEsol); by 0.04 eV on average and 0.14 at most with a cutoff of 600 eV and exact projectors (6 holes, in r²SCAN). At the top of a tall species the holes' distance moved one by 0.11 eV. No thicker slab of a metal was tested. No shift of a surface species from a free molecule was checked against measurements, and such a one also has the error of the face's vacuum level. The lines are for this coverage, and include the field of the species in the other cells. In three PBEsol tests outside metals, a quarter of the coverage moved a line by 0.14 to 0.37 eV, or 14 to 27% of the species' change to the vacuum level. A line also depends on its structure: bonds 0.02 Å shorter moved one molecule's Hf 4f by 0.22 eV.", "substrate": {"about": "Its own lines are of a hole in a supercell of 96 atoms of the bulk crystal, at the slab's calculated lattice. The scales' crystals have lattices of their own, so even a pure metal's line can differ a little from the one that sets its scale.", "binding_energy_eV": {"Ru 3d5/2": {"r²SCAN": 279.99, "RPBE": 280.0, "PBEsol": 279.99}}, "clean_face's_work_function_eV": {"r²SCAN": 5.21, "RPBE": 5.02, "PBEsol": 5.3}, "work_function_with_the_species_in_r²SCAN_eV": 5.46}, "lines": [{"line": "C 1s", "atom": "C1", "which_is": "C in CO, bonded to O, and to Ru of the surface", "atoms_like_it_with_itself": 1, "bond_lengths_ang": {"O": [1.15], "surface Ru": [1.89]}, "height_over_the_clean_face's_outermost_heavy_atom_ang": 0.8, "binding_energy_eV": {"r²SCAN": 285.58, "RPBE": 285.44, "PBEsol": 285.64}, "shifts": [{"from": "free CO's C bonded to O", "eV": {"r²SCAN": -5.55, "RPBE": -5.66, "PBEsol": -5.45}, "initial-state_part_in_r²SCAN_eV": 0.41, "final-state_part_in_r²SCAN_eV": -5.96}], "in_r²SCAN": {"bader_charge_without_and_with_the_hole_e": [0.94, 0.26], "species'_gain_of_bader_electrons_with_the_hole": 1.07, "correction_for_the_hole's_images_already_included_eV": 0.0}}, {"line": "O 1s", "atom": "O2", "which_is": "O in CO, bonded to C", "atoms_like_it_with_itself": 1, "bond_lengths_ang": {"C": [1.15]}, "height_over_the_clean_face's_outermost_heavy_atom_ang": 1.9, "binding_energy_eV": {"r²SCAN": 531.83, "RPBE": 531.81, "PBEsol": 531.87}, "shifts": [{"from": "free CO's O bonded to C", "eV": {"r²SCAN": -5.61, "RPBE": -5.72, "PBEsol": -5.57}, "initial-state_part_in_r²SCAN_eV": -0.7, "final-state_part_in_r²SCAN_eV": -4.91}], "in_r²SCAN": {"bader_charge_without_and_with_the_hole_e": [-1.12, -0.71], "species'_gain_of_bader_electrons_with_the_hole": 0.89, "correction_for_the_hole's_images_already_included_eV": -0.02}}, {"line": "Ru 3d5/2", "atom": "Ru3", "which_is": "surface Ru bonded to 9 Ru, and to C of the species", "atoms_like_it_with_itself": 1, "bond_lengths_ang": {"Ru": "2.65 to 2.71", "species C": [1.89]}, "height_over_the_clean_face's_outermost_heavy_atom_ang": -1.1, "binding_energy_eV": {"r²SCAN": 279.78, "RPBE": 279.8, "PBEsol": 279.78}, "shifts": [{"from": "the substrate's own line", "eV": {"r²SCAN": -0.21, "RPBE": -0.2, "PBEsol": -0.21}, "initial-state_part_in_r²SCAN_eV": -0.39, "final-state_part_in_r²SCAN_eV": 0.18}], "in_r²SCAN": {"bader_charge_without_and_with_the_hole_e": [0.09, -0.22], "correction_for_the_hole's_images_already_included_eV": 0.0}}], "agreement_of_the_functionals": {"shifts_whose_sign_they_agree_on": 3, "shifts_whose_sign_they_disagree_on": 0, "their_mean_span": "0.12 eV, or 3% of the shifts' mean size"}, "clean_face's_top_atoms'_binding_energies_in_r²SCAN_eV": ["O bonded to 3 Ru, 0.0 Å deep: 530.12", "Ru bonded to O and 9 Ru, 1.1 Å deep: 280.10", "Ru bonded to 9 Ru, 1.2 Å deep: 279.49", "Ru bonded to 12 Ru, 3.2 Å deep: 280.20"], "structure": {"about": "In Å, with z along the outward normal. The atoms with lines are numbered, and the rest of the species and the slab's nearest atoms follow.", "cell_ang": [[10.788, 0.0, 0.0], [-5.394, 9.343, 0.0], [0.0, 0.0, 20.0]], "atoms": ["C1 0.00 0.00 0.00", "O2 0.00 -0.01 1.15", "Ru3 -0.01 0.01 -1.89", "Ru 0.00 -1.58 -4.00", "Ru -1.39 0.80 -4.01", "Ru 1.37 0.80 -4.00", "Ru -1.28 -2.38 -1.89", "Ru -2.71 0.09 -1.90", "Ru -1.43 2.31 -1.90", "Ru 1.27 -2.38 -1.90", "Ru 1.43 2.30 -1.89", "Ru 2.70 0.10 -1.90", "O 2.71 -1.56 -0.77", "O -2.72 -1.56 -0.77", "O 0.00 3.14 -0.77"]}, "run_times": ["the ground state of a slab in VASP, in PBEsol and then RPBE and then r²SCAN (70 atoms): 1,424 s on 16 vCPUs (Intel Xeon).", "a core hole of a slab in VASP, in PBEsol and then RPBE and then r²SCAN, 3 runs (70 atoms): 1,171 to 2,645 s each on 16 vCPUs (AMD EPYC, Intel Xeon)."]}